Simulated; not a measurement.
{"formula": "Mg2ZrPd", "space_group": "Cmcm", "property": "plasma frequency and Fermi velocity", "method": {"name": "r²SCAN", "program": "The DFT code and BoltzTraP2 26.3.1", "known_error": "In our tests on 28 metals, its plasma frequencies missed the measured ones by 13% in the median and were mostly too high, most of all in the magnets Fe and FeSn, at 1.7 and 2.6 times the measured."}, "notes": ["BoltzTraP2 interpolated the bands from 560 irreducible k-points. The sums over the Fermi surface are at 300 K, without spin–orbit coupling. The plasma frequency is Drude's, unscreened. All electrons are taken to have one mean free path λ, which isn't calculated. Correlations that make electrons heavier are left out."], "structure": {"cell": {"a": 3.656, "b": 10.078, "c": 8.612}, "sites": [["Mg", "8f", 0, 0.1402, 0.0489], ["Zr", "4c", 0, 0.4431, 0.25], ["Pd", "4c", 0, 0.7431, 0.25]], "relaxed_in": "r²SCAN", "starting_structure": "a calculated one from the Alexandria database"}, "values": {"plasma_frequency_eV": 3.11, "rms_fermi_velocity_1e5_m_per_s": 3.54, "resistivity_times_mean_free_path_1e-16_ohm_m2": 19.2, "lowest_plasma_frequency_eV": 2.67, "highest_plasma_frequency_eV": 3.44, "resistivity_times_mean_free_path_along_best_axis_1e-16_ohm_m2": 15.6, "resistivity_times_mean_free_path_along_worst_axis_1e-16_ohm_m2": 23.2}, "ground_state": {"method": "r²SCAN", "program": "dft", "energy_above_hull_meV_per_atom": 79, "magnetic_order": "none"}, "notes_on_the_results": {"notes": ["The plasma frequency is 3.44 eV along b, 3.17 along a and 2.67 along c, with a root mean square of 3.11. On their own k-mesh, these sums have 0.59 states per eV and atom at the Fermi level.", "The resistivity times λ is 15.6 × 10⁻¹⁶ Ω m² along b, 20.2 along a and 23.2 along c, with a harmonic mean of 19.2."]}, "run_times": {"this_property": ["r²SCAN single point with band energies (8 atoms, 288 k-points, bands at 96 k-points): 17 s on 4 vCPUs (AMD EPYC).", "r²SCAN single point with band energies, 4 runs (8 atoms, 288 k-points): from 11 s (bands at 238 k-points) to 16 s (bands at 560 k-points) on 16 vCPUs (Intel Xeon), summing to 55 s.", "BoltzTraP2, band interpolation and Boltzmann transport, 3 runs (8 atoms, 6 bands): from 4 s (96 irreducible k-points) to 5 s (560 irreducible k-points) on 4 vCPUs (AMD EPYC), summing to 13 s.", "Together these used 17 vCPU-minutes."]}}